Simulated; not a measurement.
{"formula": "Tm5Re2O12", "space_group": "C2/m", "property": "Bader charges", "method": {"name": "r²SCAN, with Bader's analysis of the density", "program": "our DFT code", "known_error": "In our tests on ten compounds of lanthanides with 4f in the core, our DFT code's charge on the lanthanide was 0.03 to 0.08 e higher than VASP's, and no other element's differed by more."}, "notes": ["Sites are numbered by element in the order of the structure's list, and are given only where an element's atoms differ by 0.05 e or more.", "A Bader charge is not an oxidation state: in a salt it's usually smaller, and in an alloy it also counts how the atoms share the space.", "Our own script averages the atoms' charges, and gives any maximum of the density on a bond between two like atoms of a non-metal or metalloid to those atoms.", "The values leave out spin–orbit coupling.", "The remaining notes are on the crystal's structure and ground state.", "Tm is calculated as trivalent, with its 4f electrons held in the core, so their moment and levels are left out. Its PAW file is pslibrary's, regenerated with an added f projector that was set by agreement with VASP.", "Tm's empty 4f level may really lie below the conduction band, and narrow the gap.", "The ground state's band edges weren't searched for again with spin–orbit coupling, so its gap with that may be too wide. The ground state's two gaps alone don't show whether spin–orbit coupling has inverted the bands.", "The ground state's values with spin–orbit coupling are our DFT code's without it, plus the changes that VASP finds in r²SCAN, since our DFT code can't add it with our PAW files that hold 4f electrons in the core.", "r²SCAN can choose the wrong magnetic order, or give one to a crystal that really has none."], "caution": "The crystal's structure or ground state is in some doubt; see the notes after the results.", "values": {"mean_charges_e": {"Tm": 2.22, "Re": 2.29, "O": -1.31}, "charges_of_unlike_sites_e": {"Tm1": 2.25, "Tm2": 2.2, "Tm3": 2.22, "O1": -1.14, "O2": -1.27, "O3": -1.43, "O4": -1.28}, "mean_basin_volumes_Å3": {"Tm": 12.3, "Re": 10.1, "O": 13.0}}, "structure": {"cell": {"a": 12.175, "b": 5.561, "c": 7.378, "beta": 107.92}, "sites": [["Tm", "2a", 0, 0, 0], ["Tm", "4i", 0.3026, 0, 0.1405], ["Tm", "4i", 0.3144, 0, 0.6769], ["Re", "4h", 0, 0.2137, 0.5], ["O", "4i", 0.0023, 0, 0.292], ["O", "4i", 0.4992, 0, 0.3196], ["O", "8j", 0.1536, 0.2522, 0.0726], ["O", "8j", 0.1667, 0.2544, 0.5864]], "relaxed_in": "r²SCAN", "starting_structure": "a measured one from the Crystallography Open Database"}, "ground_state": {"method": "r²SCAN", "program": "our DFT code", "energy_above_hull_meV_per_atom": 0, "magnetic_order_without_4f_moments": "ferromagnetic", "kind_of_order_is_decided_in_this_method": false}, "notes_on_the_results": {"notes": ["The remaining notes are on the crystal's structure and ground state.", "The magnetic order is undecided, since the lowest states are too close to rank with confidence.", "In r²SCAN, a gap as narrow as this crystal's is often half the real one, or less."]}, "run_times": {"this_property": ["Our DFT code, r²SCAN single point with Bader charges (19 atoms, 200 k-points, spin-polarised): 34 s on 16 vCPUs (AMD EPYC)."]}}